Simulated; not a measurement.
{"formula": "SrAg6In2", "space_group": "P4/mmm", "property": "orbital make-up of the electronic states", "method": {"name": "r²SCAN, with Löwdin's projections of the states", "program": "our DFT code", "known_error": "In our tests on 61 crystals, our DFT code and VASP agreed within 0.05 eV on a centre and 1 point on a share nine times in ten, but another choice of orbitals often changes a share by 10 to 60% of itself, and typically moves a centre by 0.1 eV, or by 0.3 for an early metal's d and 0.7 for a metal's p."}, "notes": ["Our DFT code projects the states on free atoms' orbitals, made orthogonal by Löwdin's method, and our own script averages over energy, so counts and shares are approximate.", "A shell's centre is the mean energy of the middle 80% of its filled states, over all its element's atoms, and its marks are the means around their 10% and 90% points. Its count includes its share of the bonds, so a formally empty shell has one too.", "Energies are from the Fermi level, and states are counted down to −12 eV, or −17 for In 5s and In 5p. A shell may have gaps between its marks, so its centre is a mean and needn't be a level. Weight in a distant band can pull a mark far out, and the centre too.", "Densities of states are of both spins, and are converged to about 5%, except beside narrow peaks and in dips. Those at the Fermi level are averaged over about 0.1 eV, so beside a steep edge they take in its tail.", "The rest of the states lies in shells that aren't named, such as most elements' outer s, or in no orbital, as between the atoms. Most metals' empty p shells aren't projected on, so their neighbours' counts and shares take in part of that weight.", "The empty d shell of Sr is projected on for the shares, and not for the counts.", "The d shell of Sr is wide enough to take in part of the neighbours' states, so its weight at the Fermi level can be too high.", "These states are calculated without spin–orbit coupling, which would split In 5p."], "structure": {"cell": {"a": 4.665, "c": 9.097}, "sites": [["Sr", "1a", 0, 0, 0], ["Ag", "1b", 0, 0, 0.5], ["Ag", "1d", 0.5, 0.5, 0.5], ["Ag", "4i", 0, 0.5, 0.3214], ["In", "2h", 0.5, 0.5, 0.1573]], "relaxed_in": "r²SCAN", "starting_structure": "a calculated one from the Alexandria database"}, "values": {"filled_shells": {"Ag 4d": {"electrons_per_atom": 9.9, "centre_eV": -4.8, "lower_mark_eV": -5.9, "upper_mark_eV": -3.7}, "In 5s": {"electrons_per_atom": 1.4, "centre_eV": -5.88, "lower_mark_eV": -7.8, "upper_mark_eV": -1.8}, "In 5p": {"electrons_per_atom": 2.8, "centre_eV": -2.27, "lower_mark_eV": -5.7, "upper_mark_eV": -0.3}}, "states_at_the_fermi_level_per_eV_per_atom": 0.38, "mean_states_per_eV_per_atom_in_ranges_from_the_fermi_level": {"−1.5 to 0 eV": 0.35, "−0.3 to 0 eV": 0.39, "0 to 0.3 eV": 0.37, "0 to 1.5 eV": 0.32}, "shares_at_the_fermi_level_percent": {"In 5p": 41, "Sr 4d": 14, "Ag 4d": 8, "In 5s": 3, "the rest": 33}, "states_at_the_fermi_level_per_eV_per_atom_of_its_element": {"Sr 4d": 0.49, "Ag 4d": 0.045, "In 5s": 0.054, "In 5p": 0.7}}, "ground_state": {"method": "r²SCAN", "program": "our DFT code", "energy_above_hull_meV_per_atom": 55, "magnetic_order": "none"}, "notes_on_the_results": {"notes": ["Within 1.5 eV of the Fermi level the density of states, per eV and atom and averaged over about 0.1 eV, is highest (0.40) at −0.20 eV. Within 1.5 eV of the Fermi level it is lowest (0.28) at −1.40 eV."]}, "run_times": {"this_property": ["Our DFT code, r²SCAN single point with density of states, 2 runs (9 atoms, 256 k-points, 1,568-point k-mesh for the density of states): 15 to 17 s each on 16 vCPUs (AMD EPYC).", "Of these, the runs added for the analysis of the shells (methods run: r²SCAN) used 4.0 vCPU-minutes.", "Of these, the runs added for the analysis of the Fermi level (methods run: r²SCAN) used 4.5 vCPU-minutes.", "A calculation may also rest on runs that weren't added for it."]}}